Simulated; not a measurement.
{"formula": "AgAsTeO6", "space_group": "P-31c", "property": "effective masses", "method": {"name": "r²SCAN without spin–orbit coupling or phonons, as the bare bands' conductivity masses, averaged over each edge's carriers at 300 K", "program": "The DFT code and BoltzTraP2 26.3.1"}, "notes": ["A carrier's mass is the harmonic mean over directions.", "The distance to the next band is the least at one k-point, among the states within 0.1 eV of the edge.", "Spin–orbit coupling on its heavy atoms can change the masses markedly.", "The remaining notes are on the crystal's structure and ground state.", "r²SCAN puts Cu's and Ag's filled d levels too high, so such a compound's gap is typically 0.8 to 1.5 eV too narrow, and can close."], "caution": "Some of these results are doubtful; see the notes after them.", "values": {"electron_mass_mₑ": 0.36, "electron_masses_by_direction_mₑ": {"in the ab plane": 0.32, "along c": 0.5}, "electron_density_of_states_mass_mₑ": 0.36, "effective_density_of_conduction_states_at_300_K_per_cm3": 5.5e+18, "conduction_bottom_at": "Γ", "distance_to_the_next_conduction_band_eV": 0.85, "hole_mass_mₑ": 1.7, "hole_masses_by_direction_mₑ": {"in the ab plane": 2.1, "along c": 1.2}, "hole_density_of_states_mass_mₑ": 9.4, "effective_density_of_valence_states_at_300_K_per_cm3": 7.3e+20, "valence_top_at": "Γ", "distance_to_the_next_valence_band_eV": 0.0}, "structure": {"cell": {"a": 5.023, "c": 10.606}, "sites": [["Ag", "2b", 0, 0, 0], ["As", "2c", "1/3", "2/3", 0.25], ["Te", "2d", "2/3", "1/3", 0.25], ["O", "12i", 0.0135, 0.3848, 0.1504]], "relaxed_in": "r²SCAN", "starting_structure": "a calculated one from the Alexandria database"}, "ground_state": {"method": "r²SCAN", "program": "dft", "energy_above_hull_meV_per_atom": 0, "magnetic_order": "none"}, "notes_on_the_results": {"notes": ["Two bands meet at the valence top.", "The gap of these bands, 0.86 eV, is well under HSE06's with spin–orbit coupling, 2.06, so their edges may be other states than the real ones, or have other shapes."], "on_the_method": {"known_error": "These bands' gap is far from HSE06's, which our tests don't cover, and a light band's mass can then be off by a factor of two or more."}}, "run_times": {"this_property": ["r²SCAN single point with band energies (18 atoms, 108 k-points, bands at 35 k-points): 13 s on 4 vCPUs (AMD EPYC).", "r²SCAN single point with band energies, 5 runs (18 atoms, 108 k-points): from 10 s (bands at 209 k-points) to 21 s (bands at 320 k-points) on 16 vCPUs (AMD EPYC), summing to 70 s.", "BoltzTraP2, band interpolation and Boltzmann transport (18 atoms, 5 bands, 534 irreducible k-points): 23 s on 4 vCPUs (Intel Xeon).", "Together these used 21 vCPU-minutes."]}}